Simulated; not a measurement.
{"formula": "Rb2NpBr2Cl4", "space_group": "I4/mmm", "property": "effective masses", "method": {"name": "r²SCAN+rVV10 without spin–orbit coupling or phonons, as the bare bands' conductivity masses, averaged over each edge's carriers at 300 K", "program": "The DFT code and BoltzTraP2 26.3.1"}, "notes": ["A carrier's mass is the harmonic mean over directions.", "The distance to the next band is the least at one k-point, among the states within 0.1 eV of the edge.", "The moments are held in their order, which a real crystal may have lost at 300 K. Another order, even of nearly the same energy, can halve or double a heavy mass.", "Values are capped at 50 mₑ. A heavier mass is only rough, and the interpolation's noise can make it far too light.", "In reality an actinide's 5f bands are much changed by spin–orbit coupling and by correlation, which are left out, so the figures for any edge that is made of them are only a rough guide.", "The remaining notes are on the crystal's structure and ground state.", "A partly filled 5f shell has several states in r²SCAN, and a calculation can end in one that is up to 0.1 eV per atom above the lowest, with another gap and another ranking of the magnetic orders.", "The ground state's moments on neptunium are the spins alone, without the orbital moments that spin–orbit coupling brings. The real moments on neptunium, and their order, may be quite different, or they may vanish.", "r²SCAN puts the filled 5f levels of neptunium too high and the empty ones too low, so the real gap may be much wider than r²SCAN's, as it was by 1.5 to 2 eV in our tests of three dioxides.", "With spin–orbit coupling a gap in r²SCAN+rVV10 is usually too narrow, so it needn't be nearer the real one than the gap without.", "r²SCAN+rVV10 can choose the wrong magnetic order, or give one to a crystal that really has none."], "caution": "Some of these results are doubtful; see the notes after them.", "values": {"electron_mass_mₑ": 22, "electron_masses_by_direction_mₑ": {"in the ab plane": 15, "along c": "over 50"}, "electron_density_of_states_mass_mₑ": 22, "effective_density_of_conduction_states_at_300_K_per_cm3": 2.6e+21, "distance_to_the_next_conduction_band_of_its_spin_eV": 0.0, "hole_mass_mₑ": 40, "hole_masses_by_direction_mₑ": {"in the ab plane": 28, "along c": "over 50"}, "hole_density_of_states_mass_mₑ": 22, "effective_density_of_valence_states_at_300_K_per_cm3": 2.6e+21, "distance_to_the_next_valence_band_of_its_spin_eV": 0.0}, "structure": {"cell": {"a": 7.339, "c": 10.645}, "sites": [["Rb", "4d", 0, 0.5, 0.25], ["Np", "2a", 0, 0, 0], ["Br", "4e", 0, 0, 0.2593], ["Cl", "8h", 0.2494, 0.2494, 0]], "relaxed_in": "r²SCAN+rVV10", "starting_structure": "a calculated one from the Alexandria database"}, "ground_state": {"method": "r²SCAN+rVV10", "program": "dft", "energy_above_hull_meV_per_atom": 7, "magnetic_order": "antiferromagnetic", "kind_of_order_is_decided_in_this_method": false}, "notes_on_the_results": {"notes": ["Electrons: 15.0 mₑ in the ab plane and 260 along c, with a harmonic mean of 21.9. Their density-of-states mass, with all bands and valleys, is 22.0 mₑ. At the edge's own wavevector, the next band of its spin lies 0.02 eV higher. Among the states within 0.1 eV of the edge, that vertical distance falls to zero.", "Holes: 28.5 mₑ in the ab plane and 240 along c, with a harmonic mean of 40.3. Their density-of-states mass, with all bands and valleys, is 22.3 mₑ. At the edge's own wavevector, the next band of its spin lies 0.02 eV lower. Among the states within 0.1 eV of the edge, that vertical distance falls to zero.", "The gap of these bands, 1.87 eV, is well under HSE06's, 3.63, so their edges may be other states than the real ones, or have other shapes.", "The magnetic cell is twice as large as the crystal's primitive cell. That folds the bands, so the next band can be the same one, brought from another wavevector.", "The remaining notes are on the crystal's structure and ground state.", "Its orders lie further apart than couplings of spins could put them, mostly by their fillings of the 5f orbitals, so the order is in doubt."], "on_the_method": {"known_error": "We have no test on magnets or on bands as narrow as its electrons' and holes', whose masses depend strongly on the functional, and whose real carriers often hop as small polarons."}}, "run_times": {"this_property": ["r²SCAN+rVV10 single point with band energies, 6 runs (18 atoms, 64 k-points, spin-polarised): from 39 s (bands at 18 k-points) to 3.6 min (bands at 320 k-points) on 16 vCPUs, summing to 8.0 min.", "BoltzTraP2, band interpolation and Boltzmann transport (18 atoms, 16 bands, 175 irreducible k-points): 4 s on 4 vCPUs (AMD EPYC).", "Together these used 2.1 vCPU-hours."]}}